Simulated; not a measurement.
{"formula": "FeSn2F11", "space_group": "Ibam", "property": "lattice thermal conductivity", "of": {"temperature_K": 300}, "method": {"name": "harmonic phonons by finite displacements in r²SCAN+U", "program": "Our DFT code for the forces and phonopy 4.13 for the interpolation, with our own scripts for the force constants and sums", "known_error": "In our tests of r²SCAN, 11 of 136 crystals with a measured structure had an imaginary mode, and in 7 crystals whose lowest mode was at 20i to 73i cm⁻¹, VASP's lay within 9 cm⁻¹ of it."}, "notes": ["Wavevectors q are in the reciprocal axes of the conventional cell.", "The values leave out spin–orbit coupling.", "The remaining notes are on the crystal's structure and ground state.", "In our tests on five chlorides and bromides, the gap in r²SCAN with a U was up to 1.5 eV too narrow. We have tested no fluoride, whose gap may be several eV too narrow.", "r²SCAN+U can choose the wrong magnetic order, or give one to a crystal that really has none."], "structure": {"cell": {"a": 7.634, "b": 9.463, "c": 10.013}, "sites": [["Fe", "4a", 0, 0, 0.25], ["Sn", "8j", 0.1278, 0.3105, 0], ["F", "4d", 0.5, 0, 0], ["F", "8j", 0.136, 0.7133, 0], ["F", "16k", 0.0819, 0.143, 0.1303], ["F", "16k", 0.2366, 0.4026, 0.1539]], "relaxed_in": "r²SCAN+U (U = 2.5 eV on Fe)", "starting_structure": "a calculated one from the Alexandria database"}, "values": {"conductivity_W_per_m_K": null}, "ground_state": {"method": "r²SCAN+U", "program": "our DFT code", "energy_above_hull_meV_per_atom": 99, "magnetic_order": "antiferromagnetic"}, "notes_on_the_results": {"notes": ["No conductivity was calculated, since the Boltzmann equation needs every phonon to be real.", "There are imaginary modes at 5 of the 5 wavevectors that were calculated. The lowest calculated mode is 127i cm⁻¹ at q = (1/2, 1/2, 0). It has 48% of its kinetic energy on F and 44% on Fe. F moves furthest. So the crystal would distort at 0 K, unless zero-point motion prevents it. Heat can make such a structure stable, which harmonic phonons can't show."]}, "run_times": {"this_property": ["Our DFT code, r²SCAN+U single point, 107 runs (spin-polarised): from 20 s (28 atoms, 4×4×4 k-mesh) to 3.3 min (56 atoms, 32 k-points) on 16 vCPUs, summing to 2.4 h.", "Our DFT code, PBEsol+U single point (28 atoms, 3×3×3 k-mesh, spin-polarised): 38 s on 4 vCPUs (Intel Xeon).", "Our DFT code, PBEsol+U single point (28 atoms, 96 k-points, spin-polarised): 16 s on 16 vCPUs (AMD EPYC).", "Our DFT code, PBEsol+U relaxation (28 atoms, 3×3×3 k-mesh, spin-polarised, 7 steps): 15 s on 16 vCPUs (Intel Xeon).", "Our DFT code, PBEsol+U single point with band energies, 2 runs (28 atoms, 96 k-points, spin-polarised): 18 s (bands at 14 k-points) and 48 s (bands at 45 k-points) on 16 vCPUs.", "Our DFT code, PBEsol+U DFPT permittivity and Born charges with their ground state (28 atoms, 45 k-points, further k-points of its own for the field's response, spin-polarised): 1.9 min on 16 vCPUs (Intel Xeon).", "phonopy, phonon spectrum and thermal properties from given force constants (28 atoms): 8 s on 4 vCPUs (AMD EPYC).", "phonopy, phonon density of states from given force constants (28 atoms): 4 s on 4 vCPUs (AMD EPYC).", "Together these used 39 vCPU-hours."]}}